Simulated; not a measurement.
{"formula": "KScSnF6", "space_group": "P3", "property": "orbital make-up of the electronic states", "method": {"name": "r²SCAN, with Löwdin's projections of the states", "program": "our DFT code", "known_error": "In our tests on 61 crystals, our DFT code and VASP agreed within 0.05 eV on a centre and 1 point on a share nine times in ten, but another choice of orbitals often changes a share by 10 to 60% of itself, and typically moves a centre by 0.1 eV, or by 0.3 for an early metal's d and 0.7 for a metal's p."}, "notes": ["Our DFT code projects the states on free atoms' orbitals, made orthogonal by Löwdin's method, and our own script averages over energy, so counts and shares are approximate.", "A shell's centre is the mean energy of the middle 80% of its filled states, over all its element's atoms, and its marks are the means around their 10% and 90% points. Its count includes its share of the bonds, so a formally empty shell has one too.", "What a shell has below the lowest energy that is counted, as in the 2s bands of N, O and F, is left out, so its count can be short.", "Energies are from the valence-band top, and states are counted down to −12 eV, or −17 for K 3p and Sn 5s. A shell may have gaps between its marks, so its centre is a mean and needn't be a level. Weight in a distant band can pull a mark far out, and the centre too.", "The shares of the highest filled and the lowest empty state are means over any states that are degenerate with them. Those within 0.3 eV can differ, since a flatter band nearby can outweigh that state.", "The rest of the states lies in shells that aren't named, such as most elements' outer s, or in no orbital, as between the atoms. Most metals' empty p shells aren't projected on, so their neighbours' counts and shares take in part of that weight.", "The d shell of Sc is wide enough to take in part of the neighbours' states, so its weight in the filled states can be too high.", "These states are calculated without spin–orbit coupling, which would split Sn 5p.", "The remaining notes are on the crystal's structure and ground state.", "The gap of a halide in r²SCAN is typically 25 to 35% too narrow, by our tests."], "values": {"filled_shells": {"K 3p": {"electrons_per_atom": 6.0, "centre_eV": -11.08, "lower_mark_eV": -11.1, "upper_mark_eV": -11.0}, "Sc 3d": {"electrons_per_atom": 1.0, "centre_eV": -4.0, "lower_mark_eV": -4.9, "upper_mark_eV": -2.9}, "Sn 5s": {"electrons_per_atom": 1.8, "centre_eV": -2.8, "lower_mark_eV": -6.4, "upper_mark_eV": -0.1}, "Sn 5p": {"electrons_per_atom": 0.8, "centre_eV": -3.56, "lower_mark_eV": -4.7, "upper_mark_eV": -0.2}, "F 2p": {"electrons_per_atom": 5.6, "centre_eV": -3.34, "lower_mark_eV": -4.6, "upper_mark_eV": -2.4}}, "shares_within_0.3_eV_of_the_valence_band_top_percent": {"Sn 5s": 49, "F 2p": 39, "Sn 5p": 8, "Sc 3d": 1, "the rest": 3}, "shares_within_0.3_eV_of_the_conduction_band_bottom_percent": {"Sc 3d": 62, "Sn 5p": 23, "F 2p": 5, "the rest": 9}, "shares_of_the_highest_filled_state_percent": {"Sn 5s": 52, "F 2p": 38, "Sn 5p": 8, "Sc 3d": 1, "the rest": 1}, "shares_of_the_lowest_empty_state_percent": {"Sn 5p": 44, "Sc 3d": 35, "F 2p": 5, "the rest": 16}}, "structure": {"cell": {"a": 5.938, "c": 4.707}, "sites": [["K", "1a", 0, 0, 0], ["Sc", "1b", "1/3", "2/3", 0.3819], ["Sn", "1c", "2/3", "1/3", 0.4774], ["F", "3d", 0.1064, 0.7601, 0.5955], ["F", "3d", 0.4526, 0.0156, 0.1655]], "relaxed_in": "r²SCAN", "starting_structure": "a calculated one from the Alexandria database"}, "ground_state": {"method": "r²SCAN", "program": "our DFT code", "energy_above_hull_meV_per_atom": 76, "magnetic_order": "none"}, "notes_on_the_results": {"notes": ["The highest energy at which K 3p holds most of the states is −11.01 eV, and the next band begins 4.55 eV above that."]}, "run_times": {"this_property": ["Our DFT code, r²SCAN single point with density of states (9 atoms, 150 k-points, 1,452-point k-mesh for the density of states): 17 s on 16 vCPUs (Intel Xeon)."]}}